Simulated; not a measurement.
{"formula": "Y4Ti3O12", "space_group": "P-1", "property": "dielectric response", "method": {"name": "r²SCAN perturbation theory, at 0 K", "program": "dft", "known_error": "In our tests against measurements, in r²SCAN, electronic permittivities under 5, in transition metals' compounds, were typically 10% off (4 crystals), and static ones under 20 were 4% off (85, mostly measured at room temperature)."}, "notes": ["The indices and the reflectance, at normal incidence, hold well below the gap and above the vibrations, and the polarisability is by Clausius and Mossotti's relation. A single permittivity is a mean over directions, and the single index and the reflectance follow from the mean electronic permittivity. The principal indices are listed lowest first, and the birefringence is their spread.", "Tensors have x along a and y in the plane of a and b, and a Born tensor is that of the atom at its site's listed position, with a row for each direction of the field. An element's sites are numbered in the structure's order.", "The listed frequencies are harmonic, at Γ and transverse, with each degenerate set given once. Stability away from Γ wasn't calculated.", "The remaining notes are on the crystal's structure and ground state.", "In a wide-gap oxide of Ti, V, Nb, Ta, Mo or W, the gap in r²SCAN is typically 0 to 15% below the measured edge of absorption, by our tests."], "caution": "Some of these results are doubtful; see the notes after them.", "structure": {"cell": {"a": 6.171, "b": 6.386, "c": 12.791, "alpha": 99.35, "beta": 102.93, "gamma": 96.06}, "sites": [["Y", "2i", 0.1067, 0.1364, 0.4063], ["Y", "2i", 0.2251, 0.3956, 0.688], ["Y", "2i", 0.209, 0.402, 0.1808], ["Y", "2i", 0.3724, 0.709, 0.9569], ["Ti", "2i", 0.0625, 0.1518, 0.8946], ["Ti", "2i", 0.3286, 0.646, 0.443], ["Ti", "2i", 0.4981, 0.9738, 0.7155], ["O", "2i", 0.0242, 0.7765, 0.98], ["O", "2i", 0.0941, 0.4077, 0.8447], ["O", "2i", 0.0914, 0.432, 0.3403], ["O", "2i", 0.0922, 0.8064, 0.4581], ["O", "2i", 0.1742, 0.0315, 0.2148], ["O", "2i", 0.2166, 0.0507, 0.6998], ["O", "2i", 0.4136, 0.5376, 0.0901], ["O", "2i", 0.33, 0.4321, 0.5331], ["O", "2i", 0.3303, 0.0649, 0.9311], ["O", "2i", 0.4083, 0.7129, 0.3139], ["O", "2i", 0.4375, 0.7224, 0.7702], ["O", "2i", 0.4847, 0.1384, 0.419]], "relaxed_in": "r²SCAN", "starting_structure": "a guess, made by putting other elements into a known structure and scaling its cell"}, "values": {"static_permittivity": 18.0, "electronic_permittivity": 4.46, "ionic_permittivity": 13.6, "refractive_index": 2.11, "principal_refractive_indices": [2.054, 2.126, 2.156], "birefringence": 0.101, "reflectance_below_the_gap": 0.128, "electronic_polarisability_Å3_per_formula_unit": 30.7, "static_permittivity_tensor": [[17.5, -0.2, 1.6], [-0.2, 18.4, -2.8], [1.6, -2.8, 18.1]], "electronic_permittivity_tensor": [[4.53, -0.07, -0.01], [-0.07, 4.44, -0.2], [-0.01, -0.2, 4.42]], "born_charges_e": [{"site": "Y1", "mean": 3.94, "tensor": [[4.24, 0.53, 0.18], [0.28, 4.44, 0.07], [-0.34, 0.05, 3.15]]}, {"site": "Y2", "mean": 3.99, "tensor": [[4.22, -0.22, -0.06], [0.48, 3.87, -0.29], [-0.44, -0.07, 3.88]]}, {"site": "Y3", "mean": 3.84, "tensor": [[3.55, 0, -0.34], [-0.37, 3.48, -0.08], [0.12, 0.03, 4.49]]}, {"site": "Y4", "mean": 4.02, "tensor": [[4.15, -0.28, 0.24], [-0.07, 4.15, -0.42], [-0.28, -0.24, 3.75]]}, {"site": "Ti1", "mean": 4.35, "tensor": [[4.33, 0.12, 0.04], [-0.12, 3.96, -0.09], [0.15, -0.32, 4.75]]}, {"site": "Ti2", "mean": 4.81, "tensor": [[4.7, -0.36, 0.24], [-0.22, 4.74, -0.58], [0.72, -0.02, 5.0]]}, {"site": "Ti3", "mean": 4.87, "tensor": [[5.26, -0.32, -0.36], [-0.44, 5.25, -0.57], [0.08, -1.28, 4.09]]}, {"site": "O1", "mean": -2.39, "tensor": [[-2.34, 0.13, 0.78], [0.13, -1.55, -0.29], [0.75, -0.28, -3.27]]}, {"site": "O2", "mean": -2.48, "tensor": [[-2.0, 0.02, 0.19], [-0.07, -3.14, 0.59], [0.17, 0.68, -2.31]]}, {"site": "O3", "mean": -2.5, "tensor": [[-2.33, -0.08, -0.26], [-0.16, -2.7, 0], [-0.29, -0.31, -2.45]]}, {"site": "O4", "mean": -2.52, "tensor": [[-3.31, 0.91, 0.23], [0.75, -2.56, -0.05], [0.2, -0.03, -1.68]]}, {"site": "O5", "mean": -2.57, "tensor": [[-2.86, -0.53, -1.12], [-0.32, -2.03, -0.48], [-1.38, -0.38, -2.83]]}, {"site": "O6", "mean": -2.56, "tensor": [[-3.75, 0.48, -0.46], [0.55, -2.51, -0.04], [-0.21, 0.02, -1.43]]}, {"site": "O7", "mean": -2.5, "tensor": [[-2.38, -0.07, 0.56], [-0.04, -2.38, 0.78], [0.59, 0.68, -2.76]]}, {"site": "O8", "mean": -2.47, "tensor": [[-2.29, -0.07, -0.08], [0.02, -2.71, 0.91], [0.04, 0.67, -2.42]]}, {"site": "O9", "mean": -2.38, "tensor": [[-3.32, 0.59, -0.84], [0.55, -2.21, 0.04], [-0.63, 0.22, -1.61]]}, {"site": "O10", "mean": -2.56, "tensor": [[-2.01, -0.49, 0.64], [-0.54, -2.95, 0.79], [0.48, 0.52, -2.73]]}, {"site": "O11", "mean": -2.57, "tensor": [[-1.86, -0.37, 0.08], [-0.43, -3.61, 0.68], [-0.04, 0.87, -2.23]]}, {"site": "O12", "mean": -2.31, "tensor": [[-2.0, 0.02, 0.34], [0.03, -1.54, -0.98], [0.28, -0.81, -3.39]]}], "infrared_active_frequencies_cm-1": [75, 88, 123, 129, 144, 158, 167, 170, 178, 188, 201, 212, 216, 226, 233, 237, 242, 250, 253, 271, 291, 295, 305, 310, 317, 333, 338, 343, 358, 363, 364, 383, 395, 405, 416, 422, 435, 443, 452, 461, 478, 507, 523, 542, 560, 582, 598, 620, 637, 671, 702, 712, 781, 822], "permittivity_that_each_adds": [0.34, 0.02, 0.25, 0.07, 0.27, 0.15, 0.23, 0.03, 0.39, 0.04, 0.16, 1.09, 0.51, 0.82, 0.76, 0.07, 0.35, 1.05, 1.05, 0.52, 0.13, 0.17, 0.11, 0.02, 0.26, 0.18, 0.14, 0.01, 0.47, 0.14, 0.07, 0.27, 0.22, 0.08, 0.17, 0.49, 0.34, 0.24, 0.07, 0.07, 0.22, 0.15, 0.19, 0.35, 0.04, 0.2, 0.03, 0.12, 0.12, 0.14, 0.13, 0.0, 0.06, 0.0], "other_optical_frequencies_cm-1": [80, 97, 112, 121, 127, 135, 152, 157, 167, 169, 175, 187, 195, 208, 225, 227, 235, 243, 247, 260, 269, 276, 290, 293, 300, 311, 321, 323, 333, 346, 355, 362, 373, 377, 393, 397, 417, 423, 431, 438, 444, 453, 464, 477, 514, 534, 538, 568, 582, 617, 631, 656, 687, 709, 738, 793, 808], "highest_polar_longitudinal_frequency_cm-1": 836}, "ground_state": {"method": "r²SCAN", "program": "dft", "energy_above_hull_meV_per_atom": 57, "magnetic_order": "none"}, "notes_on_the_results": {"notes": ["The k-mesh may be coarse for the vibrations. It wasn't refined further, since a small error in their forces would change the static permittivity by under 4%.", "Of the 13.6 that the ions add to the mean permittivity, 1.09 comes from the vibration at 212 cm⁻¹ (kinetic energy 58% O and 32% Y). The lowest vibration that adds 0.1 or more is at 75 cm⁻¹ (47% Y, 30% O and 23% Ti), and adds 0.34. The polar vibrations' mean frequency, weighted by what each adds and taken over inverse squares, is 222 cm⁻¹.", "The lowest optical vibration's kinetic energy is 47% Y, 30% O and 23% Ti, and the highest one's 83% O and 15% Ti.", "The structure's symmetry forbids piezoelectricity.", "The remaining notes are on the crystal's structure and ground state.", "The crystal's relaxation moved far from the starting structure."]}, "run_times": {"this_property": ["r²SCAN DFPT Γ-point phonons, permittivity and Born charges with their ground state (38 atoms, 24 k-points, further k-points of its own for the field's response): 1.9 min on 16 vCPUs (AMD EPYC)."]}}